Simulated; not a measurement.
{"formula": "Cu3Si", "space_group": "I4/mmm", "property": "phonon spectrum", "method": {"name": "harmonic phonons by finite displacements in r²SCAN", "program": "The DFT code for the forces and phonopy 4.13 for the interpolation, with our own scripts for the force constants and sums", "known_error": "In our tests on crystals that r²SCAN makes metals without moments, the entropy at 298 K was typically 2% from the measured one and at worst 13% too low (13 crystals), the highest optical frequency at Γ, without any longitudinal shift, typically 4% and at worst 14% (14), and the zone's boundary wasn't tested."}, "notes": ["The force constants are from frozen waves at 13 distinct wavevectors, on a superlattice that is at least 14 Å across.", "The electrons are smeared by 0.15 eV, which weakens any anomaly that comes from the Fermi surface.", "The sums over the modes are given whether or not the crystal survives to each temperature, and leave out anharmonicity, thermal expansion and the electrons' part.", "The k-points can move a metal's low modes far: in our tests a denser mesh raised one by half in one metal, and made a large imaginary one real in another.", "An instability that the Fermi surface causes between the calculated wavevectors could be missed, as could a weak one to a uniform strain.", "The Debye temperature is that of a Debye spectrum with the same mean frequency, and can lie far from the usual one, which rests on the sound waves.", "The dispersion's lines are in the reciprocal axes of the conventional cell, and run from Γ up to the wave that doubles the primitive cell. A point with * is interpolated, which is least sure for the lowest branches, and can make a real mode imaginary.", "Wavevectors q are in the reciprocal axes of the conventional cell."], "caution": "The crystal's structure or ground state is in some doubt; see the notes after the results.", "structure": {"cell": {"a": 3.594, "c": 7.176}, "sites": [["Cu", "2a", 0, 0, 0], ["Cu", "4d", 0, 0.5, 0.25], ["Si", "2b", 0, 0, 0.5]], "relaxed_in": "r²SCAN", "starting_structure": "a calculated one from the Alexandria database"}, "values": {"has_imaginary_modes": false, "highest_frequency_cm-1": 302, "optical_frequencies_at_gamma_cm-1": [142, 172, 172, 202, 218, 218, 253, 253, 273], "frequencies_at_zone_boundary_cm-1": {"q = (1/2, 1/2, 0)": [86, 108, 123, 153, 154, 159, 177, 207, 230, 284, 299, 302], "q = (1/2, 0, 1/2)": [91, 122, 134, 142, 159, 167, 200, 207, 231, 250, 271, 295], "q = (0, 0, 1)": [119, 119, 122, 122, 144, 185, 199, 210, 210, 284, 285, 285]}, "dispersion_cm-1": {"(ζ, 0, 0)": {"ζ = 0": [0, 0, 0, 142, 172, 172, 202, 218, 218, 253, 253, 273], "ζ = 1/4*": [69, 70, 104, 134, 182, 184, 184, 207, 236, 252, 266, 276], "ζ = 1/2": [105, 112, 118, 152, 170, 172, 190, 204, 225, 251, 272, 287], "ζ = 3/4*": [109, 116, 125, 136, 147, 182, 200, 209, 222, 272, 281, 281], "ζ = 1": [119, 119, 122, 122, 144, 185, 199, 210, 210, 284, 285, 285]}, "(ζ, ζ, 0)": {"ζ = 0": [0, 0, 0, 142, 172, 172, 202, 218, 218, 253, 253, 273], "ζ = 1/8*": [31, 49, 90, 134, 176, 178, 194, 206, 235, 260, 262, 269], "ζ = 1/4": [66, 89, 121, 149, 170, 178, 184, 188, 244, 269, 271, 279], "ζ = 3/8*": [80, 114, 126, 135, 155, 171, 178, 217, 225, 280, 288, 296], "ζ = 1/2": [86, 108, 123, 153, 154, 159, 177, 207, 230, 284, 299, 302]}, "(0, 0, ζ)": {"ζ = 0": [0, 0, 0, 142, 172, 172, 202, 218, 218, 253, 253, 273], "ζ = 1/4*": [39, 39, 62, 145, 167, 167, 212, 217, 217, 260, 260, 275], "ζ = 1/2": [71, 71, 116, 148, 155, 155, 216, 216, 221, 274, 274, 281], "ζ = 3/4*": [97, 97, 139, 139, 146, 160, 213, 213, 213, 283, 283, 285], "ζ = 1": [119, 119, 122, 122, 144, 185, 199, 210, 210, 284, 285, 285]}}, "density_of_states": {"bin_width_cm-1": 20, "percent_of_modes": [0, 0, 1, 2, 7, 9, 9, 11, 12, 8, 8, 7, 3, 13, 10, 0]}, "mean_frequency_cm-1": 187, "mean_frequency_by_element_cm-1": {"Cu": 164, "Si": 254}, "debye_temperature_of_the_mean_frequency_K": 358, "widest_gap_cm-1": 0, "zero_point_energy_meV_per_atom": 34.7, "vibrational_free_energy_meV_per_atom": {"50 K": 34, "100 K": 32, "200 K": 16, "298 K": -11, "600 K": -134, "1000 K": -358}, "vibrational_entropy_J_per_K_mol_atoms": {"50 K": 2.1, "100 K": 8.8, "200 K": 21.4, "298 K": 30.3, "600 K": 47.0, "1000 K": 59.6}, "isochoric_heat_capacity_J_per_K_mol_atoms": {"50 K": 5.3, "100 K": 14.3, "200 K": 21.3, "298 K": 23.2, "600 K": 24.5, "1000 K": 24.8}, "isochoric_specific_heat_at_298_K_J_per_g_K": 0.424, "mean_on_site_force_constant_N_per_m": {"Cu": 112, "Si": 111}, "rms_displacement_along_one_axis_at_298_K_Å": {"Cu": 0.083, "Si": 0.079}, "rms_displacement_along_one_axis_at_0_K_Å": {"Cu": 0.043, "Si": 0.051}, "rms_displacement_by_axis_at_298_K_Å": {"Cu": {"c": 0.083, "perpendicular to c": 0.083}, "Si": {"c": 0.08, "perpendicular to c": 0.079}}}, "ground_state": {"method": "r²SCAN", "program": "dft", "energy_above_hull_meV_per_atom": 35, "magnetic_order": "none"}, "notes_on_the_results": {"notes": ["The zone's boundary is listed only where a wave doubles the cell. The softest mode there has 100% of its kinetic energy on Cu. Cu moves furthest.", "The spectrum has no gap wider than 6 cm⁻¹.", "The remaining notes are on the crystal's structure and ground state.", "Another structure of this formula, one built by analogy in space group Pmmn, lies 22 meV per atom below the crystal."]}, "run_times": {"this_property": ["r²SCAN single point (4 atoms, 16×16×16 k-mesh): 10 s on 4 vCPUs (AMD EPYC).", "r²SCAN single point, 42 runs: from 15 s (4 atoms, 16×16×16 k-mesh) to 2.8 min (16 atoms, 1,024 k-points) on 16 vCPUs, summing to 49 min.", "phonopy, phonon spectrum and thermal properties from given force constants (4 atoms): 2 s on 4 vCPUs (Intel Xeon).", "phonopy, phonon density of states from given force constants (4 atoms): 1 s on 4 vCPUs (Intel Xeon).", "phonopy, phonon dispersion from given force constants (4 atoms): 2 s on 4 vCPUs (Intel Xeon).", "Together these used 13 vCPU-hours."]}}